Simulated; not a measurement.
{"formula": "Zr3Al3N", "space_group": "Fd-3m", "property": "optical response and colour of a metal", "method": {"name": "r²SCAN", "program": "dft", "known_error": "In our tests on 21 metals, its reflectance near 633 nm missed the measured one by 4 percentage points in the median, but by 19 to 28 in copper, TiN and AuAl₂, and in an earlier test by 38 in VN."}, "notes": ["The spectrum is that of independent particles, without local fields or spin–orbit coupling. The free electrons' damping isn't calculated, but taken as 0.1 eV. The transitions between bands are smeared by 0.1 eV, and their lifetimes, which would smooth peaks and dips, are left out.", "A reflectance is a flat surface's at normal incidence, and the colour is that of its mirror reflection in daylight. They and ε are means over polarisations. The film is free-standing and has that mean ε, and the sunlight is AM1.5G. The sphere is far smaller than the wavelength, and a value for a range is a mean over photon energy. The dip is the lowest clear local minimum from 390 to 750 nm, and its place is only rough.", "The lowest plasmon is taken as the first energy at which ε₁ rises through zero with an ε₂ under 2, or under 5 if that zero is sharp. The strongest peak of energy loss can lie far higher. Over 8 eV ε₁ often grazes zero, so the plasmon can be many eV wide, and another zero could have counted. Its energy hasn't been tested against measurement."], "structure": {"origin_choice": 2, "cell": {"a": 12.261}, "sites": [["Zr", "48f", 0.4402, 0.125, 0.125], ["Al", "16c", 0, 0, 0], ["Al", "32e", 0.2094, 0.2094, 0.2094], ["N", "16d", 0.5, 0.5, 0.5]], "relaxed_in": "r²SCAN", "starting_structure": "a calculated one from the Alexandria database"}, "values": {"unscreened_plasma_energy_of_free_electrons_eV": 2.44, "lowest_plasmon_eV": 16.91, "interband_onset_eV": null, "reflectance_percent": {"450 nm": 46, "550 nm": 46, "633 nm": 45, "650 nm": 45}, "permittivity_at_633_nm": {"ε1": 5.8, "ε2": 16}, "dip_in_reflectance": {"wavelength_nm": 670, "reflectance_percent": 45}, "interband_ε2": {"0.5 eV": 62, "0.75 eV": 39, "1 eV": 44, "1.25 eV": 31, "1.5 eV": 18, "2 eV": 16, "3 eV": 18, "5 eV": 11}, "colour_CIELAB": {"L*": 73, "a*": 0, "b*": 0, "C*": 1}, "sunlight_absorbed_by_an_opaque_piece_percent": 46, "daylight_through_a_10_nm_film_percent": 27, "absorption_of_a_small_sphere_in_water_um2_per_um3": {"400 to 700 nm": 12, "700 to 1350 nm": 6.2}, "mean_interband_ε2_from_800_to_2500_nm": 37}, "ground_state": {"method": "r²SCAN", "program": "dft", "energy_above_hull_meV_per_atom": 38, "magnetic_order": "none"}, "notes_on_the_results": {"notes": ["The mean ε₁ first rises through zero at 0.75 eV, but with an ε₂ of 40 that is too damped to count as a plasmon. The lowest zero that is sharp, or has little loss, is the plasmon at 16.91 eV.", "Up to 8 eV, the mean ε₂ of the transitions between bands has a local peak of 24 at 3.3 eV. It is already over 1 at 0.3 eV, the lowest energy that is looked at, so no onset is given. A clear window, in which it stays under 1 just above the plasmon, is looked for only where the plasmon lies under 5 eV.", "The absorption of a small sphere of it in water has no strong, clear peak between 0.5 and 5 eV, but rises to 48 μm² per μm³ by 5 eV. The sphere's plasmon needs ε₁ near −3.5 and a small ε₂."]}, "run_times": {"this_property": ["r²SCAN single point with independent-particle optics (28 atoms, 5×5×5 k-mesh, 197 empty bands): 26 min on 4 vCPUs (AMD EPYC)."]}}